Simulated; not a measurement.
{"formula": "CaLa4Mg", "space_group": "P4/mmm", "property": "a calculation that gave no result", "of": {"calculation": "the spins' linear response", "settings": {"transition": "Néel", "functional": "r2SCAN"}}, "method": {"name": "the spins' linear response, for the crystal as relaxed in r²SCAN", "program": "dft"}, "caution": "The crystal's structure or ground state is in some doubt; see the notes after the results.", "structure": {"cell": {"a": 3.837, "c": 15.113}, "sites": [["Ca", "1a", 0, 0, 0], ["La", "2g", 0, 0, 0.356], ["La", "2h", 0.5, 0.5, 0.1897], ["Mg", "1d", 0.5, 0.5, 0.5]], "relaxed_in": "r²SCAN", "starting_structure": "a calculated one from the Alexandria database"}, "ground_state": {"method": "r²SCAN", "program": "dft", "energy_above_hull_meV_per_atom": 32, "magnetic_order": "antiferromagnetic"}, "notes_on_the_results": {"notes": ["The calculation in r²SCAN gave no ordering temperature. The order doesn't hold on the finer mesh, since some of its spins turn over, so there are no values.", "The remaining notes are on the crystal's structure and ground state.", "DFT often gives a metal weak moments that the real one lacks, so this one's may not be real.", "In its magnetic order, a distortion shifts atoms by up to 0.01 Å, which is averaged out in the structure that is given."]}, "run_times": {"this_calculation": ["r²SCAN single point (12 atoms, 36 k-points, spin-polarised, light settings): 39 s on 4 vCPUs (AMD EPYC).", "r²SCAN single point with exchange couplings (12 atoms, 200 k-points, spin-polarised): 68 min on 16 vCPUs (AMD EPYC).", "Together these used 18 vCPU-hours."]}}